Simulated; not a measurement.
{"formula": "BaSnO3", "space_group": "Pm-3m", "property": "the band gap in LAK, TASK, mTASK or HLE17, semilocal stand-ins for a hybrid", "method": {"name": "a meta-GGA made for gaps, starting from the crystal as relaxed in r²SCAN", "program": "VASP 6.6.1", "settings": {"functional": "LAK"}, "run_in": "LAK", "in_general": "Each meta-GGA is self-consistent on the ground state's structure and magnetic order, without spin–orbit coupling. In our tests against measured gaps, mean errors for s–p semiconductors and wide-gap insulators were: TASK +0.1 and −0.5 eV, mTASK +0.4 and +0.5, LAK −0.2 and −2.4, HLE17 −0.3 and −1.7, and r²SCAN −0.6 and −2.5. All were low for oxides with empty d shells, and TASK averaged −0.7 in oxides and fluorides. VASP gives the levels, and our own scripts find the band edges. Any check in GPAW calls Libxc through a wrapper of our own for LAK and HLE17, and makes some of its PAW files afresh."}, "values": {"band_gap_in_LAK_in_eV": 2.09, "excess_of_the_least_direct_gap_over_the_band_gap_in_LAK_in_eV": 0.5}, "structure": {"cell": {"a": 4.131}, "sites": [["Ba", "1a", 0, 0, 0], ["Sn", "1b", 0.5, 0.5, 0.5], ["O", "3c", 0, 0.5, 0.5]], "relaxed_in": "r²SCAN", "starting_structure": "a measured one from the Crystallography Open Database"}, "notes_on_the_results": {"notes": ["Band gap in LAK, by VASP, on the structure that r²SCAN gave: 2.09 eV, indirect, from R to Γ. The least direct gap is 2.59 eV, at Γ.", "Band gap in r²SCAN itself, by our DFT code in the ground state: 1.56 eV, indirect, from R to Γ."]}, "run_times": {"this_calculation": ["VASP, LAK ground state and band-edge search (5 atoms, 128 k-points): 38 s on 16 vCPUs (AMD EPYC)."]}}